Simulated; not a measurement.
{"formula": "BaCu6Ge2S8", "space_group": "Pbcm", "property": "point defect", "of": {"defect": "S vacancy", "site": ["S", "4d", 0.4219, 0.7716, 0.25]}, "method": {"name": "DD-RSH-CAM supercell at one k-point, with the atoms held where r²SCAN left them after a search in PBEsol, and corrected for its size", "program": "VASP 6.6.1, with our DFT code for the band gap and the permittivities, and pydefect 0.10.1 for the correction", "known_error": "Seven anion vacancies' levels were 0.2 eV from measured ones on average."}, "notes": ["The remaining notes are on the crystal's structure and ground state.", "r²SCAN puts Cu's and Ag's filled d levels too high, so such a compound's gap is typically 0.6 to 1.1 eV too narrow, and can close."], "caution": "Some of these results are doubtful; see the notes after them.", "values": {"host_band_gap_eV": 2.58, "stable_charges": [0, -2], "further_charges_may_be_stable": true, "transition_levels": [{"charges": "0/-2", "above_valence_band_eV": 2.28, "below_conduction_band_eV": 0.3}]}, "structure": {"cell": {"a": 6.109, "b": 11.979, "c": 17.485}, "sites": [["Ba", "4d", 0.0693, 0.2281, 0.25], ["Cu", "8e", 0.0517, 0.0042, 0.6285], ["Cu", "8e", 0.4424, 0.5926, 0.5469], ["Cu", "8e", 0.4924, 0.2059, 0.1247], ["Ge", "4c", 0.0082, 0.25, 0], ["Ge", "4d", 0.4566, 0.9573, 0.25], ["S", "4d", 0.1903, 0.4962, 0.25], ["S", "4d", 0.4219, 0.7716, 0.25], ["S", "8e", 0.2251, 0.63, 0.0556], ["S", "8e", 0.2285, 0.1656, 0.584], ["S", "8e", 0.3128, 0.0269, 0.1404]], "relaxed_in": "r²SCAN", "starting_structure": "a calculated one from the Materials Project"}, "ground_state": {"method": "r²SCAN", "program": "our DFT code", "energy_above_hull_meV_per_atom": 24, "magnetic_order": "none"}, "notes_on_the_results": {"notes": ["Charges from +2 to −4 were calculated, in a supercell of 136 atoms whose images lie 12.2 Å apart. There, at one mean-value k-point, away from Γ, VASP relaxed 20 defect structures with PBEsol, and then, with r²SCAN, the best at each charge that the defect held. A relaxation stops, often at its first step in the second functional, once it is predicted to gain under 4 meV more in the first or 8 meV in the second, and that gain is counted. One that runs out of steps may have up to 50 meV left. The size correction (after Kumagai and Oba) uses a static permittivity of 11.2 to 12.6 by axis. Of three sites it is on the one that is lowest at a charge of +2, by 0.32 and 0.61 eV in PBEsol. Its other charges were started only there, and on another site its levels may differ. Of the five sites that S has, only three were calculated.", "VASP then ran DD-RSH-CAM on five of the defect's structures and on the perfect cell, with the atoms held. Those are the states that were stable in r²SCAN or might become so, and the hybrid hasn't tested any other charge. The valence-band top is the perfect cell's highest level, moved by r²SCAN's step from its k-point to the true top, and the gap of 2.6 eV is DD-RSH-CAM's by our DFT code. DD-RSH-CAM's share of exact exchange falls from 100% at short range to 12% at long range, which is the inverse of the crystal's electronic permittivity, and is half way between at 0.4 Å. In our tests DD-RSH-CAM gives Cu₂O its measured gap, but makes those of CuCl, CuBr and CuI 0.5 to 0.8 eV too wide.", "The study in r²SCAN has these doubts. A charge more negative than −2 would be unusual for this defect, and isn't counted. Whether a charge more negative than −2 is stable isn't known, since that turns on an energy that this method can't give. The hybrid ran only on its structures, so a level beside a charge of −4 isn't settled here either.", "As the Fermi level rises through the gap, the defect's charge seems to go from 0 to −2, then −4. (0/−2) lies 2.28 eV above the valence-band top and 0.30 eV below the conduction-band bottom. It takes more than one electron at once (negative U), and there the charge −1 lies 0.37 eV higher. (−2/−4) isn't settled, and came out 2.54 eV above the valence-band top and 0.04 eV below the conduction-band bottom. It takes more than one electron at once (negative U), and there the charge −3 lies 0.20 eV higher. No positive state was found to be stable in the gap.", "Counting from the valence-band top, the study from r²SCAN's energies, in HSE06's gap of 2.1 eV, has (0/−2) at 1.83 eV; (−2/−4) at 2.03 eV. That puts (0/−2) 0.26 eV and (−2/−4) 0.06 eV below HSE06's conduction-band bottom. Not all of that study's levels are settled.", "At a charge of 0, its nearest Ge (at first 2.23 Å away) moves about 0.4 Å inwards, and its 2 nearest Cu (at first 2.39 Å away) move about 0.65 Å outwards. At a charge of −2, its nearest Ge (at first 2.23 Å away) moves about 0.4 Å inwards, and its 2 nearest Cu (at first 2.39 Å away) move about 0.55 Å outwards. At a charge of −4, its nearest Ge (at first 2.23 Å away) moves about 0.45 Å inwards, and its 2 nearest Cu (at first 2.39 Å away) move about 0.6 Å outwards.", "That near the conduction-band bottom, and at so high a charge, (−2/−4) may not lie in the gap at all, given the error of the correction for the cell's size. At a charge of −4 the defect has more electrons than its kind usually holds. The extra electrons may be trapped on the host's atoms beside it, and no run shows whether they would be lower if trapped far away."]}, "run_times": {"this_property": ["Our DFT code, r²SCAN DFPT permittivity and Born charges with their ground state (68 atoms, 24 k-points, further k-points of its own for the field's response): 7.8 min on 16 vCPUs (AMD EPYC).", "Our DFT code, RPA@r²SCAN dielectric matrix at one q-point with its ground state (68 atoms, 2 k-points, 5,337 empty bands, 100 eV screening cutoff): 55 min on 16 vCPUs (AMD EPYC).", "Our DFT code, DD-RSH-CAM single point (68 atoms, 4 k-points): 11 min on 32 vCPUs (AMD EPYC).", "Our DFT code, DD-RSH-CAM's screened stand-in single point with band energies (68 atoms, 4 k-points, bands at 3 k-points): 15 min on 32 vCPUs (AMD EPYC).", "Our DFT code, r²SCAN single point (68 atoms, 8 k-points): 21 s on 16 vCPUs (AMD EPYC).", "Our DFT code, HSE06 single point with band energies (68 atoms, 4 k-points, bands at 3 k-points): 11 min on 32 vCPUs (AMD EPYC).", "Our DFT code, r²SCAN single point with band energies (68 atoms, 20 k-points, bands at 4 k-points): 33 s on 16 vCPUs (AMD EPYC).", "Our DFT code, r²SCAN DFPT Γ-point phonons, permittivity and Born charges with their ground state (68 atoms, 24 k-points, further k-points of its own for the field's response): 22 min on 16 vCPUs (AMD EPYC).", "pydefect, finite-size charge corrections, 25 runs: 2 to 4 s each on 4 vCPUs, summing to 69 s.", "Its runs, timed or not, include those on the perfect crystal, and the semilocal search for the defect's structures."]}}